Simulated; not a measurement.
{"formula": "Ag7Au2In2", "space_group": "C2/m", "property": "orbital make-up of the electronic states", "method": {"name": "r²SCAN, with Löwdin's projections of the states", "program": "our DFT code", "known_error": "In our tests on 61 crystals, our DFT code and VASP agreed within 0.05 eV on a centre and 1 point on a share nine times in ten, but another choice of orbitals often changes a share by 10 to 60% of itself, and typically moves a centre by 0.1 eV, or by 0.3 for an early metal's d and 0.7 for a metal's p."}, "notes": ["Our DFT code projects the states on free atoms' orbitals, made orthogonal by Löwdin's method, and our own script averages over energy, so counts and shares are approximate.", "A shell's centre is the mean energy of the middle 80% of its filled states, over all its element's atoms, and its marks are the means around their 10% and 90% points. Its count includes its share of the bonds, so a formally empty shell has one too.", "Energies are from the Fermi level, and states are counted down to −12 eV, or −17 for In 5s and In 5p. A shell may have gaps between its marks, so its centre is a mean and needn't be a level. Weight in a distant band can pull a mark far out, and the centre too.", "Densities of states are of both spins, and are converged to about 5%, except beside narrow peaks and in dips. Those at the Fermi level are averaged over about 0.1 eV, so beside a steep edge they take in its tail.", "These states are calculated without spin–orbit coupling, which would split Au 5d and In 5p."], "caution": "Some of these results are doubtful; see the notes after them.", "structure": {"cell": {"a": 9.564, "b": 9.639, "c": 5.048, "beta": 116.23}, "sites": [["Ag", "2a", 0, 0, 0], ["Ag", "4i", 0.4135, 0, 0.188], ["Ag", "8j", 0.1681, 0.2446, 0.1645], ["Au", "4i", 0.246, 0, 0.556], ["In", "4h", 0, 0.1989, 0.5]], "relaxed_in": "r²SCAN", "starting_structure": "a calculated one from the Alexandria database"}, "values": {"filled_shells": {"Ag 4d": {"electrons_per_atom": 9.8, "centre_eV": -4.86, "lower_mark_eV": -6.2, "upper_mark_eV": -3.5}, "Au 5d": {"electrons_per_atom": 9.8, "centre_eV": -4.48, "lower_mark_eV": -6.1, "upper_mark_eV": -3.1}, "In 5s": {"electrons_per_atom": 1.4, "centre_eV": -5.78, "lower_mark_eV": -8.3, "upper_mark_eV": -1.2}, "In 5p": {"electrons_per_atom": 2.5, "centre_eV": -3.26, "lower_mark_eV": -6.5, "upper_mark_eV": -0.5}}, "states_at_the_fermi_level_per_eV_per_atom": 0.29, "mean_states_per_eV_per_atom_in_ranges_from_the_fermi_level": {"−1.5 to 0 eV": 0.29, "−0.3 to 0 eV": 0.27, "0 to 0.3 eV": 0.3, "0 to 1.5 eV": 0.28}, "shares_at_the_fermi_level_percent": {"In 5p": 35, "Ag 4d": 10, "In 5s": 6, "Au 5d": 4, "the rest": 45}, "states_at_the_fermi_level_per_eV_per_atom_of_its_element": {"Ag 4d": 0.045, "Au 5d": 0.072, "In 5s": 0.099, "In 5p": 0.55}}, "ground_state": {"method": "r²SCAN", "program": "our DFT code", "energy_above_hull_meV_per_atom": 97, "magnetic_order": "none"}, "notes_on_the_results": {"notes": ["Within 1.5 eV of the Fermi level the density of states, per eV and atom and averaged over about 0.1 eV, is highest (0.31) at −0.80 eV. Within 1.5 eV of the Fermi level it is lowest (0.25) at +0.95 eV.", "The rest of the states lies in shells that aren't named, such as most elements' outer s, or in no orbital, as between the atoms. At the Fermi level it is so large that the named shells are a poor description. Most metals' empty p shells aren't projected on, so their neighbours' counts and shares take in part of that weight."]}, "run_times": {"this_property": ["Our DFT code, r²SCAN single point with density of states (11 atoms, 288 k-points, 1,500-point k-mesh for the density of states): 89 s on 16 vCPUs (Intel Xeon)."]}}